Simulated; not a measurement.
{"title": "HF replacing OH on (*O)₃Si(OH), with a second HF as the proton's relay, on amorphous SiO₂ with 1.4 free OH per nm², at site 1", "sort": "exchange of an end group", "process": "chemical etching, by neutral molecules or atoms in a vacuum, with no ions, light or solvent", "equation": "(*O)₃Si(OH) + HF(g) + HF(g) → (*O)₃SiF + HF(g) + H₂O(g)", "notation": "A star marks an atom that is bound to the rest of the solid, a dot a dangling bond, and (g) one molecule or atom in the gas.", "surface": "amorphous SiO₂ with 1.4 free OH per nm². The values are those of this slab's site 1 alone, and a glass's other sites can differ widely, even with the same formula.", "molecules": ["HF, hydrogen fluoride"], "series": [{"series": "A molecule breaks one of a surface atom's bonds (the etchant: HF; the surface: amorphous SiO₂ with 1.4 free OH per nm²; the site: 1; the bond: to OH; the atom's end groups: (OH); the atom's bonds to the solid: 3)", "what_changes": "the proton's relay", "here": "HF"}, {"series": "A molecule breaks one of a surface atom's bonds (the etchant: HF; the proton's relay: HF; the atom's end groups: (OH); the atom's bonds to the solid: 3; the kind of bond: an end group's)", "what_changes": "the surface and its site", "here": "amorphous SiO₂ with 1.4 free OH per nm²; site 1; (*O)₃Si(OH); bond to OH"}], "method": {"slab": "The slab was cut from a glass that the learned potential PET-MAD-S 1.6 quenched from the melt, and that r²SCAN+rVV10 relaxed to zero stress. Its lower part is held, and the cut bonds there are capped with H or OH. That potential chose which silanols to condense, and annealed the top, and r²SCAN+rVV10 then chose among several forms. For this record DFT relaxed all but the 34 held atoms of the slab's 95 (Si₂₉H₈O₅₈), in a periodic cell of 12.05 by 12.04 Å at 91° (1.45 nm²) that is 27.5 Å high. The cell's sides and the held atoms' places were set beforehand, with our DFT code, another plane-wave PAW code.", "dft": "Plane-wave PAW DFT in VASP 6.6.1, with a cutoff of 500 eV, the Γ point alone, Gaussian smearing of 0.01 eV and a dipole correction. Each gas is one molecule in a box, at the same cutoff. The PAW datasets are VASP's F_GW_new, H_GW, O_GW_new and Si, whose projectors are applied in real space on slabs. Structures were converged on r²SCAN+rVV10's own forces, to 0.03 eV/Å unless a doubt says otherwise, by our optimiser, in which a learned potential only chooses the next point. Each energy is then a single point from a fresh start, with its total moment held at a whole number. Where a closed shell on a slab had orbitals that polarise easily, or a narrow gap, a start with opposed moments was tried too, and a triplet if that won, if the gap was narrow or, in r²SCAN+rVV10, if one atom had filled and empty levels close together. A molecule with a small gap was tried at other total moments. Other methods began from r²SCAN+rVV10's moments, and on a slab kept an open shell's total. The lowest state is given, and that search can miss a lower one. The values in HSE06-D3(BJ), rev-vdW-DF2 and RPBE are such single points on r²SCAN+rVV10's structures, and not those methods' own minima or saddles. RPBE has no dispersion term, so can put a state that dispersion binds, as it does a large adsorbed molecule, far too high. Short launches in RPBE start each run, seed its spins, and print the charges of r²SCAN+rVV10's orbitals, which they then hold still. Their energies and forces, of which VASP can warn, aren't used. HSE06's exact exchange is on VASP's coarser grid (PRECFOCK = Fast), which by an estimate puts about 1% of such cases off by 0.02 to 0.05 eV, or over 10% of a small value.", "search": "Paths were searched with the potential PET-MAD (PET-MAD-S 1.6, learned from r²SCAN without spin), with D3(BJ) added. From 1 choice of reacting atoms it relaxed 179 poses with the bonds half made, tried to climb from 30 of them to saddles, and drove the bonds from 16 other starts, and found 35 paths, repeats included. 3 of the lowest paths were then tried in DFT. The record gives one that runs downhill from the gas if there is one, and otherwise the lowest, preferring those without side reactions. Each saddle has a negative curvature in DFT, and was followed down on both sides. A lower path, or another reaction altogether, may exist. Any barrier between the gas and the path's start wasn't searched for in DFT. Beside those counts, a second search from 40 new starts, with another learned potential, offered DFT one further path. The lowest product was also sought by a second search, from new starts. Adsorbed forms were then sought again, by 236 relaxations on PET-MAD, this time also keeping those in which a proton passes to a base. DFT relaxed none of the new forms.", "clusters": "A value “on a cluster” is the slab's in HSE06-D3(BJ), plus the named method's less HSE06-D3(BJ)'s on H10F2O8Si2, which is cut from each structure around the reacting atoms, with H on its 7 cut bonds. A gas is its own cluster. Those runs are PySCF's, all-electron and scalar-relativistic (X2C), with density fitting and no counterpoise correction. The functionals are in x2c-TZVPPall with added diffuse functions, and the VV10 and rVV10 terms are evaluated on densities that were converged without them. Whatever the cluster leaves out, such as most of a molecule's binding by dispersion, stays the hybrid's. As a test of the cut, the change from r²SCAN+rVV10 to HSE06-D3(BJ) in the barrier differs by 0.04 eV between cluster and slab, or 4% of that value. In six steps of deposition, ωB97M-V's values on a cluster lay a mean 0.07 eV (6%) from its values on the whole slab in our DFT code, mostly binding more, and 0.19 eV (25%) for one adsorption.", "zero_point_terms": "They are harmonic, from the vibrations of 10 atoms at and around the reacting bonds, with all the others held. DFT's are from central differences of 0.03 Å, which soften the turning of an X–H, so that a free H₂'s or HF's reads up to about 200i cm⁻¹. "}, "known_errors": ["Where 17 saddles from the same search were set against experiments, mostly for small molecules on silicon and metals, r²SCAN+rVV10's energy from the gas was off by 0.38 eV on average (70% of their mean size), and too low in 16. Against seven measured activation energies of eliminations from silanes, halodisilanes and germanes in the gas, r²SCAN+rVV10 with zero-point terms was off by 0.18 eV on average (8%), and missed our mark on the changes between like reactions (0.28 eV off, or about 100% of their mean size). On those molecules ωB97M-V (7%) and CCSD(T) (5%) met our marks. The highest step of one atom's removal didn't predict the measured activation energies of eight whole etches of Si and SiO₂, and missed our mark. Three of those, all by halogens or their atoms, had a stage for which no path to a stable product was found, and the other five were off by 0.8 eV on average (about 80%). These checks, and any counts of repeated searches, are from calculations in our DFT code, another code. The quickest 26 of 28 steps that were searched afresh in both codes had the same sort of outcome, though in one a search found only a part of the path. Their r²SCAN+rVV10 barriers and other energies differed by a mean 0.018 eV (under 2%), and by at most 0.05 eV but for two reaction energies (0.13 and 0.28 eV), whose searches probably found different products. The other 2 weren't compared.", "In a random 44 steps with a whole barrier, a harder search from another seed moved that by a mean 0.04 eV (3%), and lowered no highest saddle by over 0.05 eV, but in two it found only a barrier 0.3 or 0.5 eV (5 or 48%) higher. Of eight with a partial or stray path, it lowered one by 1.05 eV (75% of those barriers' mean). Of 11 with no barrier, it gave a saddle in one. ", "Energies are electronic ones, extrapolated to no smearing, with no zero-point, thermal or entropy terms and no spin–orbit coupling. They hold for this slab and coverage, and the slab's size wasn't varied for this case.", "A lower adsorbed form may still lie nearby. "], "doubts": ["This is one patch of 1.5 nm² of one glass, whose sites differ from each other and from other patches'. It has strained small rings, and hollows about 5 Å deep. Its two silanols are a vicinal pair, with no hydrogen bond. One top Si is strongly flattened, and may be unusually reactive.", "Some of these results are doubtful; see the notes after them."], "reacting_bonds": {"mechanism_searched": "The reacting Si atom gains F, and the O atom from which it parts gains H. The proton goes by way of a second HF, which takes it and gives up one of its own.", "site_and_mechanism": "by a relay", "bonds_to_form": ["Si79–F96", "F98–H97", "O94–H99"], "bonds_to_break": ["F96–H97", "F98–H99", "Si79–O94"]}, "outcome": "Two saddles were found on the path.", "values": [{"quantity": "barrier", "definition": "The energy of saddle 2 less that of the adsorbed complex. It's the path's largest rise from a minimum to a later saddle. The path itself starts 0.52 eV above the latter, and no barrier between those two was calculated. Each method takes its own largest such value, among the sound states that it calculated, so in HSE06-D3(BJ), RPBE and ωB97M-V on a cluster it's from the adsorbed complex to saddle 1.", "eV": {"r²SCAN+rVV10": 1.05, "HSE06-D3(BJ)": 1.05, "rev-vdW-DF2": 1.01, "RPBE": 0.99, "ωB97M-V on a cluster": 1.11}, "agreement": "The slab's 3 methods with dispersion span 0.04 eV, or 4% of r²SCAN+rVV10's value.", "zero_point_term_to_add_eV": {"r²SCAN+rVV10": 0.05}}, {"quantity": "saddle's energy from the gas", "definition": "The energy of saddle 2 less that of the reactants apart. It's negative where the saddle lies below the gas's level. Each method takes its own largest such value, among the sound states that it calculated, so in HSE06-D3(BJ), RPBE and ωB97M-V on a cluster it's from the reactants apart to saddle 1.", "eV": {"r²SCAN+rVV10": -0.42, "HSE06-D3(BJ)": -0.22, "rev-vdW-DF2": -0.3, "RPBE": 0.33, "ωB97M-V on a cluster": -0.19}, "agreement": "The slab's 3 methods with dispersion agree on the sign, and span 0.20 eV, or 48% of r²SCAN+rVV10's value. RPBE, without dispersion, has the opposite sign to r²SCAN+rVV10.", "zero_point_term_to_add_eV": {"r²SCAN+rVV10": 0.19}}, {"quantity": "reverse barrier", "definition": "The energy of saddle 2 less that of the path's end. It's the largest such rise on the way back from the path's end. Each method takes its own largest such value, among the sound states that it calculated, so in HSE06-D3(BJ), RPBE and ωB97M-V on a cluster it's from the path's end to saddle 1.", "eV": {"r²SCAN+rVV10": 0.54, "HSE06-D3(BJ)": 0.62, "rev-vdW-DF2": 0.52, "RPBE": 0.82, "ωB97M-V on a cluster": 0.67}, "agreement": "The slab's 3 methods with dispersion span 0.10 eV, or 19% of r²SCAN+rVV10's value.", "zero_point_term_to_add_eV": {"r²SCAN+rVV10": 0.03}}, {"quantity": "largest rise", "definition": "Each method's own largest rise from one state to a later one, between the reactants and the products, among the states that it calculated. In r²SCAN+rVV10 it's from the adsorbed complex to the products apart.", "eV": {"r²SCAN+rVV10": 1.07, "HSE06-D3(BJ)": 1.05, "rev-vdW-DF2": 1.01, "RPBE": 0.99, "ωB97M-V on a cluster": 1.11}, "agreement": "The slab's 3 methods with dispersion span 0.06 eV, or 6% of r²SCAN+rVV10's value.", "zero_point_term_to_add_eV": {"r²SCAN+rVV10": -0.13}}, {"quantity": "adsorption energy", "definition": "The energy of the adsorbed complex less that of the reactants apart. It's negative where the gas binds, before it reacts. Only places near the reacting sites were searched.", "eV": {"r²SCAN+rVV10": -1.46, "HSE06-D3(BJ)": -1.27, "rev-vdW-DF2": -1.31, "RPBE": -0.66, "ωB97M-V on a cluster": -1.3}, "agreement": "The slab's 3 methods with dispersion agree on the sign, and span 0.19 eV, or 13% of r²SCAN+rVV10's value. RPBE, without dispersion, has the same sign as r²SCAN+rVV10.", "zero_point_term_to_add_eV": {"r²SCAN+rVV10": 0.15}}, {"quantity": "reaction energy", "definition": "The energy of the products apart less that of the reactants apart. It's negative where the step releases energy. The surface after was relaxed from this path's end, and may not be in its lowest form.", "eV": {"r²SCAN+rVV10": -0.4, "HSE06-D3(BJ)": -0.36, "rev-vdW-DF2": -0.36, "RPBE": -0.43, "ωB97M-V on a cluster": -0.38}, "agreement": "The slab's 3 methods with dispersion agree on the sign, and span 0.04 eV, or 10% of r²SCAN+rVV10's value. RPBE, without dispersion, has the same sign as r²SCAN+rVV10.", "zero_point_term_to_add_eV": {"r²SCAN+rVV10": 0.02}}, {"quantity": "reaction energy before anything leaves", "definition": "The energy of the path's end less that of the reactants apart.", "eV": {"r²SCAN+rVV10": -0.95, "HSE06-D3(BJ)": -0.83, "rev-vdW-DF2": -0.82, "RPBE": -0.49, "ωB97M-V on a cluster": -0.85}, "agreement": "The slab's 3 methods with dispersion agree on the sign, and span 0.13 eV, or 14% of r²SCAN+rVV10's value. RPBE, without dispersion, has the same sign as r²SCAN+rVV10.", "zero_point_term_to_add_eV": {"r²SCAN+rVV10": 0.16}}, {"quantity": "desorption energy of what leaves", "definition": "The energy of the products apart less that of the path's end. It includes the surface's relaxation afterwards, and no barrier to it was searched for.", "eV": {"r²SCAN+rVV10": 0.56, "HSE06-D3(BJ)": 0.47, "rev-vdW-DF2": 0.45, "RPBE": 0.06, "ωB97M-V on a cluster": 0.47}, "agreement": "The slab's 3 methods with dispersion agree on the sign, and span 0.11 eV, or 20% of r²SCAN+rVV10's value. RPBE, without dispersion, has the same sign as r²SCAN+rVV10.", "zero_point_term_to_add_eV": {"r²SCAN+rVV10": -0.14}}], "rate_constants": {"about": "log₁₀ of rates in s⁻¹ over one saddle at one site, by harmonic transition-state theory. Each takes its method's energies, and r²SCAN+rVV10's quantum vibrations of the atoms that the zero-point terms cover, with those under 50 cm⁻¹ raised to that. The spread is that of the methods with dispersion. It isn't the whole error, since tunnelling, other paths, anharmonic motion and the other atoms' entropy are left out. None is given where a barrier is too low for the theory, or from a molecule that the method binds by under 3kT. They haven't been checked against measurements, and aren't rates of growth or etching.", "tables": [{"of": "From the adsorbed complex over saddle 2. The molecule can desorb instead, so this doesn't rank gases by how readily they react. In RPBE and ωB97M-V on a cluster another of the path's rises is larger, so there the step can be slower than this. ", "rates": [{"celsius": 25, "log10_per_second": {"r²SCAN+rVV10": -5.4, "HSE06-D3(BJ)": -5.2, "rev-vdW-DF2": -4.8, "RPBE": -2.1, "ωB97M-V on a cluster": -4.5}, "spread_in_decades": 0.9}, {"celsius": 250, "log10_per_second": {"r²SCAN+rVV10": 2.9, "HSE06-D3(BJ)": 3.0, "rev-vdW-DF2": 3.2, "RPBE": 4.8, "ωB97M-V on a cluster": 3.4}, "spread_in_decades": 0.5}, {"celsius": 600, "log10_per_second": {"r²SCAN+rVV10": 7.4, "HSE06-D3(BJ)": 7.4, "rev-vdW-DF2": 7.6, "RPBE": 8.5, "ωB97M-V on a cluster": 7.7}, "spread_in_decades": 0.3}]}, {"of": "Backwards from the path's end over saddle 2. The molecule can desorb instead, so this doesn't rank gases by how readily they react. In ωB97M-V on a cluster another of the path's rises is larger, so there the step can be slower than this.", "rates": [{"celsius": 25, "log10_per_second": {"r²SCAN+rVV10": 2.1, "HSE06-D3(BJ)": 0.9, "rev-vdW-DF2": 2.3, "RPBE": null, "ωB97M-V on a cluster": 1.9}, "spread_in_decades": 1.4}, {"celsius": 250, "log10_per_second": {"r²SCAN+rVV10": 6.0, "HSE06-D3(BJ)": 5.3, "rev-vdW-DF2": 6.1, "RPBE": null, "ωB97M-V on a cluster": 5.9}, "spread_in_decades": 0.8}, {"celsius": 600, "log10_per_second": {"r²SCAN+rVV10": 8.0, "HSE06-D3(BJ)": 7.6, "rev-vdW-DF2": 8.1, "RPBE": null, "ωB97M-V on a cluster": 8.0}, "spread_in_decades": 0.5}]}]}, "notes": ["A separate search over sites and conformers found no product of this equation alone that lies more than 0.05 eV below this path's."], "states": {"about": "All of these are r²SCAN+rVV10's, unless a key names another method. An atom's number is its place in the cell, and a bonded neighbour is any atom within about 1.3 times the sum of the covalent radii, which at a saddle can be a mere contact. Energies count from the surface before the step, with any arriving gas far away. An imaginary wavenumber is from DFT's curvature along a direction that the optimiser's model gave, so its size is roughly a lower limit. Stiff vibrations are the harmonic ones above 1300 cm⁻¹, of the atoms around the reacting bonds alone. A slab's gap and edges are those of the whole thin slab at its k-points, surface states and underside included, so they aren't the material's own. Where a molecule has no bound empty level, its LUMO is a state of its box. The dipole is the whole cell's, and is positive where its positive end is on top. Bader's charges are from VASP's smooth valence density, in basins that critic2 found, and in tests lay up to 0.23 e from those of our DFT code (about 6% of Si's, and 10% of H's). Bader's charges are left out where their basins were doubtful, and on a slab with covalent bonds between like atoms, where their signs can mislead. Hirshfeld's are on another scale, and are usually several times smaller. ", "in_order": [{"state": "the surface before the step", "is": "a minimum", "lengths_Å": {"Si79–O94": 1.62}, "stiff_vibrations_per_cm": [3847], "bonded_neighbours_Å": {"Si79": "O94 1.62, O70 1.63, O68 1.65, O80 1.66", "O94": "H95 0.96, Si79 1.62"}, "bader_charges_e": {"Si79": 3.23, "O94": -1.46}, "hirshfeld_charges_e": {"Si79": 0.59, "O94": -0.29}, "gap_eV": {"r²SCAN+rVV10": 5.78, "HSE06-D3(BJ)": 6.89}, "band_edges_from_the_vacuum_eV": {"r²SCAN+rVV10": {"highest_filled": -8.0, "lowest_empty": -2.22}, "HSE06-D3(BJ)": {"highest_filled": -8.95, "lowest_empty": -2.05}}, "dipole_e_Å": -0.42}, {"state": "the first arriving gas", "is": "a molecule of HF", "lengths_Å": {"F96–H97": 0.92}, "stiff_vibrations_per_cm": [4055], "bonded_neighbours_Å": {"F96": "H97 0.92", "H97": "F96 0.92"}, "bader_charges_e": {"F96": -0.77, "H97": 0.77}, "hirshfeld_charges_e": {"F96": -0.22, "H97": 0.22}, "homo_lumo_gap_eV": {"r²SCAN+rVV10": 9.72, "HSE06-D3(BJ)": 10.73}}, {"state": "the second arriving gas", "is": "a molecule of HF", "lengths_Å": {"F98–H99": 0.92}, "stiff_vibrations_per_cm": [4055], "bonded_neighbours_Å": {"F98": "H99 0.92", "H99": "F98 0.92"}, "bader_charges_e": {"F98": -0.77, "H99": 0.77}, "hirshfeld_charges_e": {"F98": -0.22, "H99": 0.22}, "homo_lumo_gap_eV": {"r²SCAN+rVV10": 9.72, "HSE06-D3(BJ)": 10.73}}, {"state": "the adsorbed complex", "is": "a minimum off the path, the lowest that was found with the gas whole, which may lie at another site", "energy_eV": -1.46, "lengths_Å": {"F98–H97": 1.36, "F96–H97": 1.03, "F98–H99": 1.0, "F96–Si71": 1.84, "H99–O94": 1.47}, "stiff_vibrations_per_cm": [2197, 2703, 3811], "bonded_neighbours_Å": {"Si71": "O65 1.69, O78 1.71, O66 1.71, O90 1.74, F96 1.84", "O94": "H95 0.96, Si79 1.68", "F96": "H97 1.03, Si71 1.84", "H97": "F96 1.03", "F98": "H99 1.00", "H99": "F98 1.00"}, "bader_charges_e": {"Si71": 3.25, "O94": -1.45, "F96": -0.83, "H97": 0.8, "F98": -0.82, "H99": 0.81, "sum over the atoms from the gas": -0.04}, "hirshfeld_charges_e": {"Si71": 0.57, "O94": -0.22, "F96": -0.06, "H97": 0.16, "F98": -0.13, "H99": 0.15}, "gap_eV": {"r²SCAN+rVV10": 5.34, "HSE06-D3(BJ)": 6.41}, "dipole_e_Å": -0.07, "other_bonds_since_the_reactants": "Si71–F96 formed"}, {"state": "the path's start", "is": "a minimum", "energy_eV": -0.94, "lengths_Å": {"Si79–F96": 4.18, "F98–H97": 1.61, "O94–H99": 1.58, "F96–H97": 0.95, "F98–H99": 0.96, "Si79–O94": 1.66}}, {"state": "saddle 1", "is": "a saddle", "energy_eV": -0.44, "lengths_Å": {"Si79–F96": 1.92, "F98–H97": 1.19, "O94–H99": 1.2, "F96–H97": 1.1, "F98–H99": 1.14, "Si79–O94": 1.73}, "angles_deg": {"H97–F96–Si79": 114, "O94–Si79–F96": 82, "F96–H97–F98": 160, "H99–F98–H97": 85, "F98–H99–O94": 158, "Si79–O94–H99": 119}, "imaginary_wavenumber_per_cm": 559, "stiff_vibrations_per_cm": [1429, 1817, 2031, 3700], "bonded_neighbours_Å": {"Si79": "O70 1.63, O80 1.68, O68 1.70, O94 1.73, F96 1.92", "O94": "H95 0.97, H99 1.20, Si79 1.73", "F96": "H97 1.10, Si79 1.92", "H97": "F96 1.10, F98 1.19", "F98": "H99 1.14, H97 1.19", "H99": "F98 1.14, O94 1.20"}, "bader_charges_e": {"Si79": 3.26, "O94": -1.43, "F96": -0.8, "H97": 0.74, "F98": -0.74, "H99": 0.72}, "hirshfeld_charges_e": {"Si79": 0.58, "O94": -0.18, "F96": -0.13, "H97": 0.14, "F98": -0.16, "H99": 0.13}, "gap_eV": {"r²SCAN+rVV10": 5.81, "HSE06-D3(BJ)": 6.92}, "dipole_e_Å": -0.54}, {"state": "intermediate 1", "is": "a minimum", "energy_eV": -0.69, "lengths_Å": {"Si79–F96": 1.7, "F98–H97": 0.96, "O94–H99": 1.0, "F96–H97": 1.54, "F98–H99": 1.59, "Si79–O94": 1.83}}, {"state": "saddle 2", "is": "a saddle", "energy_eV": -0.42, "lengths_Å": {"Si79–F96": 1.63, "F98–H97": 0.94, "O94–H99": 0.97, "F96–H97": 1.68, "F98–H99": 1.82, "Si79–O94": 2.33}, "angles_deg": {"H97–F96–Si79": 133, "O94–Si79–F96": 71, "F96–H97–F98": 153, "H99–F98–H97": 82, "F98–H99–O94": 148, "Si79–O94–H99": 117}, "stiff_vibrations_per_cm": [1616, 3571, 3679, 3733], "bonded_neighbours_Å": {"Si79": "F96 1.63, O70 1.64, O80 1.67, O68 1.67", "O94": "H95 0.97, H99 0.97", "F96": "Si79 1.63", "H97": "F98 0.94", "F98": "H97 0.94", "H99": "O94 0.97"}, "bader_charges_e": {"Si79": 3.25, "O94": -1.34, "F96": -0.84, "H97": 0.81, "F98": -0.82, "H99": 0.69}, "hirshfeld_charges_e": {"Si79": 0.62, "O94": -0.22, "F96": -0.16, "H97": 0.16, "F98": -0.19, "H99": 0.14}, "gap_eV": {"r²SCAN+rVV10": 5.78, "HSE06-D3(BJ)": 6.9}, "dipole_e_Å": -0.59}, {"state": "the path's end", "is": "a minimum", "energy_eV": -0.95, "lengths_Å": {"Si79–F96": 1.6, "F98–H97": 0.94, "O94–H99": 0.97, "F96–H97": 1.72, "F98–H99": 1.95, "Si79–O94": 3.79}, "stiff_vibrations_per_cm": [1632, 3698, 3762, 3852], "bonded_neighbours_Å": {"Si79": "F96 1.60, O70 1.61, O68 1.63, O80 1.65", "O94": "H95 0.96, H99 0.97", "F96": "Si79 1.60", "H97": "F98 0.94", "F98": "H97 0.94", "H99": "O94 0.97"}, "bader_charges_e": {"Si79": 3.25, "O94": -1.31, "F96": -0.84, "H97": 0.78, "F98": -0.79, "H99": 0.67}, "hirshfeld_charges_e": {"Si79": 0.62, "O94": -0.28, "F96": -0.15, "H97": 0.15, "F98": -0.2, "H99": 0.12}, "gap_eV": {"r²SCAN+rVV10": 5.43, "HSE06-D3(BJ)": 6.63}, "dipole_e_Å": -0.53}, {"state": "the surface after the step", "is": "a minimum", "lengths_Å": {"Si79–F96": 1.58}, "bonded_neighbours_Å": {"Si79": "F96 1.58, O70 1.62, O68 1.64, O80 1.66", "F96": "Si79 1.58"}, "bader_charges_e": {"Si79": 3.25, "F96": -0.84}, "hirshfeld_charges_e": {"Si79": 0.61, "F96": -0.19}, "gap_eV": {"r²SCAN+rVV10": 5.77, "HSE06-D3(BJ)": 6.88}, "band_edges_from_the_vacuum_eV": {"r²SCAN+rVV10": {"highest_filled": -8.06, "lowest_empty": -2.3}, "HSE06-D3(BJ)": {"highest_filled": -9.01, "lowest_empty": -2.13}}, "dipole_e_Å": -0.51}, {"state": "the first leaving gas", "is": "a molecule of HF", "lengths_Å": {"F98–H97": 0.92}, "stiff_vibrations_per_cm": [4058], "bonded_neighbours_Å": {"H97": "F98 0.92", "F98": "H97 0.92"}, "bader_charges_e": {"H97": 0.77, "F98": -0.77}, "hirshfeld_charges_e": {"H97": 0.22, "F98": -0.22}, "homo_lumo_gap_eV": {"r²SCAN+rVV10": 9.72, "HSE06-D3(BJ)": 10.73}}, {"state": "the second leaving gas", "is": "a molecule of H₂O", "lengths_Å": {"O94–H99": 0.96}, "stiff_vibrations_per_cm": [1636, 3788, 3891], "bonded_neighbours_Å": {"O94": "H95 0.96, H99 0.96", "H99": "O94 0.96"}, "bader_charges_e": {"O94": -1.25, "H99": 0.63}, "hirshfeld_charges_e": {"O94": -0.31, "H99": 0.15}, "homo_lumo_gap_eV": {"r²SCAN+rVV10": 7.19, "HSE06-D3(BJ)": 7.96}}]}, "structures": {"about": "Positions in Å of the reacting groups and the atoms that hold them, with the vacuum along +z. The minima and saddles are r²SCAN+rVV10's. The slab is periodic in its plane, so two bonded atoms may be printed a cell apart.", "the path's start": "O68 11.77 6.06 13.36; O70 9.80 6.12 15.08; Si79 11.39 6.37 14.92; O80 12.13 7.78 15.36; O94 12.10 5.28 15.94; H95 11.92 4.35 15.75; F96 8.55 6.51 17.99; H97 9.45 6.21 18.05; F98 10.97 5.70 18.18; H99 11.47 5.52 17.37", "saddle 1": "O68 11.77 6.19 13.43; O70 9.85 6.01 15.01; Si79 11.45 6.33 15.09; O80 12.27 7.75 15.40; O94 12.38 4.93 15.50; H95 12.83 4.46 14.78; F96 11.16 6.35 16.99; H97 11.86 5.72 17.56; F98 12.69 4.89 17.78; H99 12.69 4.74 16.64", "saddle 2": "O68 11.84 6.05 13.53; O70 9.83 6.14 15.00; Si79 11.45 6.36 15.13; O80 12.26 7.79 15.41; O94 13.09 4.72 15.35; H95 13.65 4.33 14.66; F96 11.49 5.85 16.68; H97 12.74 5.52 17.75; F98 13.57 5.13 17.97; H99 13.53 4.65 16.21", "the path's end": "O68 11.85 6.00 13.47; O70 9.79 6.21 15.09; Si79 11.39 6.41 14.98; O80 12.15 7.81 15.38; O94 14.95 5.13 15.13; H95 15.10 4.18 15.12; F96 11.97 5.36 16.04; H97 13.21 5.77 17.15; F98 13.99 6.01 17.61; H99 14.99 5.39 16.06"}, "notes_on_the_results": {"doubts": ["The path's start lies 0.52 eV above the adsorbed complex. No path up to it was converged, so a higher saddle may lie there.", "In the adsorbed complex a molecule is bonded to Si71, away from the reacting bond. The gas binds there by 1.46 eV in r²SCAN+rVV10, so much of a barrier that counts from there may be its release."]}, "run_times": ["search for the step's paths with the learned potential PET-MAD and D3(BJ) (99 atoms): 4,052 s on 16 vCPUs (AMD EPYC).", "starts for a second search with the learned potential PET-MAD and D3(BJ) (99 atoms): 411 s on 8 vCPUs (AMD EPYC).", "searches for saddles and their ends with a learned potential, and not DFT (99 atoms): 53 s on one shared H100.", "single points on a second search's paths with the learned potential PET-MAD and D3(BJ) (99 atoms): 65 s on 4 vCPUs (Intel Xeon).", "search for the lowest product with the learned potential PET-MAD and D3(BJ), 2 runs (97 to 99 atoms): 258 to 273 s each on 16 vCPUs (AMD EPYC).", "first guesses at the step's saddles with the learned potential PET-MAD and D3(BJ) (97 atoms): 284 s on 16 vCPUs (AMD EPYC).", "relaxations with a learned potential, and not DFT (94 atoms): 25 s on one shared H100.", "checks of the proposed structures with the learned potential PET-MAD and D3(BJ) (97 atoms): 30 s on 8 vCPUs (Intel Xeon).", "search for adsorbed complexes with the learned potential PET-MAD and D3(BJ), 2 runs (99 atoms): 679 to 786 s each on 16 vCPUs (Intel Xeon).", "single points of a molecule or a capped cluster in HSE06-D3(BJ), ωB97M-V, r²SCAN+rVV10, in a triple-zeta basis, in PySCF, 5 runs (2 to 18 atoms): 7 to 178 s each on 8 vCPUs (AMD EPYC, Intel Xeon).", "single points of a molecule or a capped cluster in HSE06-D3(BJ), ωB97M-V, r²SCAN+rVV10, in a triple-zeta basis, in PySCF, 4 runs (22 atoms): 161 to 174 s each on 16 vCPUs (AMD EPYC, Intel Xeon)."]}